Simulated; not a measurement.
{"formula": "La2Ir3ZnSn4", "space_group": "P-4m2", "property": "orbital make-up of the electronic states", "method": {"name": "r²SCAN, with Löwdin's projections of the states", "program": "our DFT code", "known_error": "In our tests on 61 crystals, our DFT code and VASP agreed within 0.05 eV on a centre and 1 point on a share nine times in ten, but another choice of orbitals often changes a share by 10 to 60% of itself, and typically moves a centre by 0.1 eV, or by 0.3 for an early metal's d and 0.7 for a metal's p."}, "notes": ["Our DFT code projects the states on free atoms' orbitals, made orthogonal by Löwdin's method, and our own script averages over energy, so counts and shares are approximate.", "A shell's centre is the mean energy of the middle 80% of its filled states, over all its element's atoms, and its marks are the means around their 10% and 90% points. Its count includes its share of the bonds, so a formally empty shell has one too.", "In our tests against measurement (in arXiv:1505.05245 and arXiv:2007.11150), r²SCAN put the d states of Zn and Cd 1.6 to 3.2 eV too high.", "Energies are from the Fermi level, and states are counted down to −12 eV, or −17 for La 5d, Zn 3d, Sn 5s and Sn 5p. A shell may have gaps between its marks, so its centre is a mean and needn't be a level. Weight in a distant band can pull a mark far out, and the centre too.", "Densities of states are of both spins, and are converged to about 5%, except beside narrow peaks and in dips. Those at the Fermi level are averaged over about 0.1 eV, so beside a steep edge they take in its tail.", "The rest of the states lies in shells that aren't named, such as most elements' outer s, or in no orbital, as between the atoms. Most metals' empty p shells aren't projected on, so their neighbours' counts and shares take in part of that weight.", "The d shell of La is wide enough to take in part of the neighbours' states, so its weight in the filled states and at the Fermi level can be too high.", "The f shell of La is empty in the free atom, so its count is mixed in from other states, and its weight in the filled states and at the Fermi level depends much on the projection.", "These states are calculated without spin–orbit coupling, which would split Ir 5d and Sn 5p."], "values": {"filled_shells": {"La 5d": {"electrons_per_atom": 2.1, "centre_eV": -2.34, "lower_mark_eV": -7.1, "upper_mark_eV": -0.3}, "La 4f": {"electrons_per_atom": 0.2, "centre_eV": -1.6, "lower_mark_eV": -4.5, "upper_mark_eV": -0.2}, "Ir 5d": {"electrons_per_atom": 8.2, "centre_eV": -2.39, "lower_mark_eV": -4.2, "upper_mark_eV": -0.9}, "Zn 3d": {"electrons_per_atom": 9.9, "centre_eV": -7.68, "lower_mark_eV": -8.1, "upper_mark_eV": -7.3}, "Sn 5s": {"electrons_per_atom": 1.4, "centre_eV": -7.95, "lower_mark_eV": -9.7, "upper_mark_eV": -3.4}, "Sn 5p": {"electrons_per_atom": 2.8, "centre_eV": -3.25, "lower_mark_eV": -6.2, "upper_mark_eV": -0.6}}, "states_at_the_fermi_level_per_eV_per_atom": 0.57, "mean_states_per_eV_per_atom_in_ranges_from_the_fermi_level": {"−1.5 to 0 eV": 0.68, "−0.3 to 0 eV": 0.63, "0 to 0.3 eV": 0.51, "0 to 1.5 eV": 0.41}, "shares_at_the_fermi_level_percent": {"Ir 5d": 33, "Sn 5p": 28, "La 5d": 25, "La 4f": 3, "Sn 5s": 2, "the rest": 8}, "states_at_the_fermi_level_per_eV_per_atom_of_its_element": {"La 5d": 0.71, "La 4f": 0.095, "Ir 5d": 0.63, "Zn 3d": 0.014, "Sn 5s": 0.031, "Sn 5p": 0.41}}, "structure": {"cell": {"a": 4.538, "c": 10.831}, "sites": [["La", "2g", 0, 0.5, 0.2516], ["Ir", "1a", 0, 0, 0], ["Ir", "2g", 0, 0.5, 0.628], ["Zn", "1b", 0.5, 0.5, 0], ["Sn", "1c", 0.5, 0.5, 0.5], ["Sn", "1d", 0, 0, 0.5], ["Sn", "2g", 0, 0.5, 0.8672]], "relaxed_in": "r²SCAN", "starting_structure": "a calculated one from the Alexandria database"}, "ground_state": {"method": "r²SCAN", "program": "our DFT code", "energy_above_hull_meV_per_atom": 59, "magnetic_order": "none"}, "notes_on_the_results": {"notes": ["Within 1.5 eV of the Fermi level the density of states, per eV and atom and averaged over about 0.1 eV, is highest (0.82) at −0.35 eV. Within 1.5 eV of the Fermi level it is lowest (0.30) at +1.20 eV."]}, "run_times": {"this_property": ["Our DFT code, r²SCAN single point with density of states (10 atoms, 256 k-points, 1,350-point k-mesh for the density of states): 75 s on 16 vCPUs (Intel Xeon)."]}}